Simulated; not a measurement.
{"formula": "NbC", "space_group": "Fm-3m", "property": "relaxed structure and ground state", "method": {"name": "revPBE", "program": "dft", "in_general": "The crystal is relaxed with density functional theory in a plane-wave PAW code, using revPBE, a GGA functional, with spin. DFT starts from a learned potential's guess (PET-MAD or PET-OMat) where that lies near the starting structure, and from the starting structure too where the guess goes far. A few collinear magnetic orders are tried wherever a moment survives, and the relaxation keeps the starting symmetry unless such an order lowers it. All this is at 0 K, for perfectly ordered crystals, without zero-point energy, spin–orbit coupling, a Hubbard U or long-range dispersion forces."}, "structure": {"cell": {"a": 4.499}, "sites": [["Nb", "4a", 0, 0, 0], ["C", "4b", 0.5, 0.5, 0.5]], "relaxed_in": "revPBE", "starting_structure": "a measured one from the Crystallography Open Database", "before_relaxation": {"space_group": "Fm-3m", "cell": {"a": 4.469}, "sites": [["Nb", "4a", 0, 0, 0], ["C", "4b", 0.5, 0.5, 0.5]]}}, "values": {"volume_Å3_per_atom": 11.38, "density_g_per_cm3": 7.65, "formation_energy_eV_per_atom": -0.514, "band_gap_eV": 0.0, "magnetic_order": "none"}, "measured": ["Measured at an unlisted temperature: a = 4.469 Å (Wyckoff, Crystal Structures, volume 1, 1963; COD 9008682). The relaxed volume is 2.0% larger."], "notes_on_the_results": {"notes": ["Relaxed NbC: space group Fm-3m, 2 atoms in the primitive cell, 11.38 Å³ per atom, 7.65 g/cm³", "Neighbours: Nb has 6 C at 2.25 Å and 12 Nb at 3.18 Å [NbC₆ octahedron]. C has 6 Nb at 2.25 Å.", "Formation energy: −0.514 eV per atom, from bcc Nb (space group Im-3m) and graphite (space group P6_3/mmc).", "Magnetism: no moments. No lower state came from starting with parallel spins.", "Band gap (revPBE): none, so it is a metal. The density of states at the Fermi level, averaged over about 0.1 eV, is 0.37 per eV per atom."]}, "run_times": {"this_calculation": ["revPBE single point, 4 runs (2 atoms): from 1 s (13×13×13 k-mesh, light settings) to 4 s (13×13×13 k-mesh, spin-polarised, light settings) on 4 vCPUs, summing to 9 s.", "revPBE relaxation, 2 runs (2 atoms): 7 s (21×21×21 k-mesh, 2 steps) and 8 s (16×16×16 k-mesh, 4 steps) on 4 vCPUs (Intel Xeon).", "revPBE single point with band energies (2 atoms, 12×12×12 k-mesh, bands at 298 k-points): 5 s on 4 vCPUs (Intel Xeon).", "Together these used 1.9 vCPU-minutes."]}}